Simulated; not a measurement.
{"formula": "Ru2PdAl3", "space_group": "P4/mmm", "property": "relaxed structure and formation energy", "method": {"name": "r²SCAN", "program": "dft", "known_error": "On alloys and other crystals with few anions or none in our tests, it missed measured formation enthalpies by 0.05 eV per atom and volumes by 1.5% on average. Its competing phases and elements may have used one too. Put on one zero, their energies agreed within 0.13 meV per atom in nine of ten, but about one magnetic run in fifty ended in another state."}, "notes": ["A learned potential took the relaxation's first steps, and DFT finished it. No distortion of lower symmetry was looked for, except any that an order of spins or orbitals brings, so the crystal may be unstable against one.", "The hull is built from a list of measured and predicted phases of these elements, in the same method. Most of those were relaxed by a learned potential and then loosely by DFT, which in a few left the potential's cell as it was.", "In our tests the cohesive energies of 22 transition metals missed by 0.4 eV per atom on average, and a compound carries its elements' errors in proportion.", "The states at the Fermi level are averaged over about 0.1 eV.", "A label such as Al1 counts that element's sites, in the structure's order."], "values": {"formation_energy_eV_per_atom": -0.844, "energy_above_hull_meV_per_atom": 37, "cohesive_energy_eV_per_atom": 5.42, "band_gap_eV": 0.0, "states_at_fermi_level_per_eV_per_atom": 0.36, "unenhanced_sommerfeld_coefficient_mJ_per_K2_per_mol_of_atoms": 0.85, "density_g_per_cm3": 7.96, "volume_Å3_per_atom": 13.54, "magnetic_order": "none", "dimensions_of_bonding": 3, "is_polar": false, "nearest_neighbours_Å": {"Ru–Al": 2.52, "Pd–Al": 2.68}, "neighbours": {"Ru": "8 Al (4 at 2.52 and 4 at 2.61 Å), 1 Pd at 2.97 Å and 5 Ru (1 at 2.99 and 4 at 3.02 Å)", "Pd": "8 Al at 2.68 Å, 2 Ru at 2.97 Å and 4 Pd at 3.02 Å", "Al1": "8 Ru at 2.61 Å and 6 Al (2 at 2.84 and 4 at 3.02 Å)", "Al2": "4 Ru at 2.52 Å, 4 Pd at 2.68 Å and 5 Al (1 at 2.84 and 4 at 3.02 Å)"}, "lowest_mixture_of_other_formulas": [{"formula": "Ru3PdAl4", "space_group": "Pmmm", "share_of_atoms": 0.667, "formation_energy_eV_per_atom": -0.833, "structure_is_from": "Alexandria"}, {"formula": "RuPdAl2", "space_group": "P4/mmm", "share_of_atoms": 0.333, "formation_energy_eV_per_atom": -0.903, "structure_is_from": "Alexandria"}], "energy_above_that_mixture_meV_per_atom": 12}, "structure": {"cell": {"a": 3.017, "c": 8.922}, "sites": [["Ru", "2g", 0, 0, 0.3323], ["Pd", "1a", 0, 0, 0], ["Al", "1d", 0.5, 0.5, 0.5], ["Al", "2h", 0.5, 0.5, 0.1813]], "relaxed_in": "r²SCAN", "before_relaxation": {"source": "a calculated one from the Open Quantum Materials Database", "space_group": "P4/mmm", "cell": {"a": 3.039, "c": 8.998}, "sites": [["Ru", "2g", 0, 0, 0.3325], ["Pd", "1a", 0, 0, 0], ["Al", "1d", 0.5, 0.5, 0.5], ["Al", "2h", 0.5, 0.5, 0.181]]}}, "notes_on_the_results": {"notes": ["The formation energy is relative to hcp Ru, fcc Pd (ferromagnetic in r²SCAN, unlike the real metal; the moments lower it by about 10 meV per atom) and fcc Al.", "The crystal lies 37 meV per atom above another structure of this formula, one built by analogy with a form of LiRu₂Al₃, in space group Cmmm. That structure has a formation energy of −0.881 eV per atom and 13.4 Å³ per atom, and is listed with 6 atoms in its primitive cell. On its own mesh of k-points, that structure's gap is zero in r²SCAN.", "The relaxed crystal is itself among the listed phases, one from OQMD.", "No lower state came from starting with parallel spins."]}, "run_times": {"relaxation_and_ground_state": ["The learned potential PET-MAD, first guess at the structure, which DFT may not use (6 atoms): 18 s on 4 vCPUs (Intel Xeon).", "r²SCAN single point, 5 runs (6 atoms): from 4 s (384 k-points, light settings) to 8 s (128 k-points, spin-polarised) on 4 vCPUs, summing to 32 s.", "r²SCAN relaxation (6 atoms, 432 k-points, 4 steps): 8 s on 4 vCPUs (Intel Xeon 6975P-C).", "r²SCAN relaxation (6 atoms, 1,024 k-points, 3 steps): 8 s on 16 vCPUs (Intel Xeon).", "r²SCAN single point with band energies (6 atoms, 486 k-points, bands at 247 k-points): 15 s on 4 vCPUs (Intel Xeon Platinum 8175M).", "Together these used 7.0 vCPU-minutes."]}}